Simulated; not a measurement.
{"material": "GaN with Mg on 37.5% of the cation sites and W on 12.5% of the cation sites, stress-free", "series": ["GaN with 3n Mg on cation sites and n W on cation sites, in a cell of 48 formula units, stress-free: the number n changes"], "method": "Plane-wave PAW DFT in our DFT code, with static nuclei, in a neutral periodic cell of 48 formula units, Ga24Mg18W6N48. Structures were searched with the learned potential PET-MAD, which also proposed the steps, and relaxed on r²SCAN+rVV10's forces at the k-point (¼, ¼, ¼). Values in r²SCAN, PBEsol and LDA are each relaxed again in that functional, on its own lattice, and HSE06's are single points on the r²SCAN+rVV10 structures. Energies, gaps and charges are taken on four k-points that include Γ, after a search for lower electronic states, which also tries spin in the main method, and in the others if the gap is narrow. A gap is between the last filled and the first empty level there, a defect's included. The smooth cutoff is centred at 570 eV, or 510 eV in HSE06. The cell's size and c/a are free, and it keeps its hexagonal shape. The cations are in one fixed quasi-random arrangement. Coordinations are Hoppe's effective ones, with their weighted bond lengths. The dopants' and vacancies' sites aren't searched again in the reversed state, so it can differ in energy. Uniform reversal is a climbing elastic band on which the columns of atoms along c are held in step. The atoms are otherwise free. A barrier is its top over the starting state. That top wasn't tested for a second unstable direction, so a lower way may lie beside it. The polarisation is half the charge that a reversal moves along c, by Berry phases. Those phases, and the images' and the reversed state's energies, are at (¼, ¼, ¼). The steepest slope is the field along c at which the band's own path would run downhill throughout. Nothing is relaxed in a field, so it only estimates the intrinsic coercive field. Real films switch by nuclei and moving walls, at lower fields. The free path holds no atoms, and its barrier depends on the cell's size. It was searched with PET-MAD, on which its way between the saddles rests. The other methods have only the saddle that is highest in the main one.", "known_errors": ["The checks against measurements give mean differences, for r²SCAN+rVV10 unless another method is named. Our marks were set beforehand. A value's is in brackets, and changes between compositions or stresses have to be within 50% of their size, with 80% going the right way.", "The polarisation, against the remanent one of AlScN, AlBN, AlYN, AlGdN, GaScN and ZnMgO films: 7% off on 15 values (mark 10%); the changes are 37% off; 6 of 6 go the right way. This met our marks.", "The steepest slope of a uniform reversal's energy against its polarisation, in stress-free cells, against alloy films' coercive fields: 4.0 times as large on 9 values (mark 50%). This missed our marks. In clamped AlScN it's 6 times. Films switch by nuclei and moving walls.", "That slope's relative changes, against those of coercive fields: the changes are 39% off; 12 of 14 go the right way. This met our marks.", "Barriers have no measured values. Other dopants weren't checked, nor the effects of vacancies.", "VASP's r²SCAN+rVV10 differs by 1% on 6 barriers (of 228 meV per formula unit on average).", "In undoped crystals, on 24 barriers (of 409 meV per formula unit on average), the differences from the RPA are 3% for r²SCAN+rVV10, 4% for r²SCAN, 8% for PBEsol, 4% for LDA and 2% for HSE06.", "The free path is searched twice, the second time harder, and the lower sound one is kept. ", "Our DFT code warns that the Berry phases' mesh is coarse, but 2×2×4 k-points changed 7 polarisations by 0.2% at most.", "Another quasi-random arrangement of the dopants changed 12 uniform barriers by 4% on average, and 19 meV per formula unit at most."], "doubts": ["Some of these results are doubtful; see the notes after them."], "starting_state": {"r²SCAN+rVV10": {"a_A": 3.297, "c_A": 5.19, "c_over_a": 1.574, "mean_u": 0.39, "least_and_most_buckling_of_a_column_A": [0.14, 0.72], "volume_per_cation_site_A3": 24.43, "by_element": {"Ga": {"coordination": 3.6, "bond_A": 1.936, "bader_charge_e": 1.64}, "Mg": {"coordination": 3.8, "bond_A": 2.062, "bader_charge_e": 1.7}, "W": {"coordination": 3.9, "bond_A": 1.873, "bader_charge_e": 2.46}, "N": {"coordination": 3.6, "bond_A": 1.962, "bader_charge_e": -1.76}}}, "gap_eV": {"r²SCAN+rVV10": 0.29, "HSE06": 0.94}}, "uniform_reversal": {"by the layered hexagonal structure": {"motion": "Each buckled layer flattens, and buckles the other way.", "barrier_meV_per_formula_unit": {"r²SCAN+rVV10": 118.6, "r²SCAN": 130.8, "PBEsol": 107.8, "LDA": 102.6, "HSE06": 129.5}, "polarisation_uC_per_cm2": {"r²SCAN+rVV10": 116.5, "r²SCAN": 116.5}, "no_polarisation": {"PBEsol": "The gap falls under 0.15 eV on this route.", "LDA": "The gap falls under 0.15 eV on this route."}, "steepest_slope_as_a_field_there_and_back_MV_per_cm": {"r²SCAN+rVV10": [14.7, 12.7], "r²SCAN": [16.2, 14.1]}, "reversed_state's_energy_meV_per_formula_unit": {"r²SCAN+rVV10": 17.2, "r²SCAN": 17.0, "PBEsol": 16.7, "LDA": 17.7}, "r²SCAN+rVV10": {"anions'_mean_travel_against_the_cations_A": 1.167, "effective_charge_of_an_anion_over_that_travel_e": -3.04, "images": {"charge_switched_uC_per_cm2": [0.0, 6.4, 16.0, 30.5, 51.8, 80.3, 110.1, 147.7, 178.6, 201.4, 216.5, 226.5, 232.9], "energy_meV_per_formula_unit": [0.0, 7.1, 27.9, 58.3, 88.2, 110.1, 118.4, 108.5, 92.2, 68.8, 43.0, 24.0, 17.2], "largest_force_left_eV_per_A": 0.08}}, "top": {"r²SCAN+rVV10": {"a_A": 3.441, "c_A": 4.513, "c_over_a": 1.312, "mean_u": 0.4979, "least_and_most_buckling_of_a_column_A": [-0.12, 0.04], "volume_per_cation_site_A3": 23.14, "by_element": {"Ga": {"coordination": 3.9, "bond_A": 1.976, "bader_charge_e": 1.67}, "Mg": {"coordination": 4.3, "bond_A": 2.098, "bader_charge_e": 1.71}, "W": {"coordination": 4.2, "bond_A": 1.922, "bader_charge_e": 2.51}, "N": {"coordination": 3.9, "bond_A": 2.002, "bader_charge_e": -1.79}}}, "gap_eV": {"r²SCAN+rVV10": 0.15, "HSE06": 0.76}}}}, "lowest_free_path_found": {"search": "PET-MAD relaxed 10 paths, towards 1 reversed state. The one that was kept, by its r²SCAN+rVV10 top, began as the route by the layered hexagonal structure, taken by single columns. It has 15 high summits in PET-MAD, of which r²SCAN+rVV10 refined 2.", "barrier_meV_per_formula_unit": {"r²SCAN+rVV10": 61.8, "r²SCAN": 59.4, "PBEsol": 58.1, "LDA": 60.8, "HSE06": 58.9}, "r²SCAN+rVV10": {"barrier_eV_per_cell": 2.97, "barrier_over_the_lowest_uniform_one": 0.52, "columns_at_the_top": {"under a fifth of the way": 11, "on their way": 3, "over four fifths of the way": 10}}, "top": {"r²SCAN+rVV10": {"a_A": 3.31, "c_A": 5.205, "c_over_a": 1.572, "mean_u": 0.4962, "least_and_most_buckling_of_a_column_A": [-0.68, 0.73], "volume_per_cation_site_A3": 24.7, "by_element": {"Ga": {"coordination": 3.6, "bond_A": 1.933, "bader_charge_e": 1.63}, "Mg": {"coordination": 3.7, "bond_A": 2.059, "bader_charge_e": 1.7}, "W": {"coordination": 3.9, "bond_A": 1.878, "bader_charge_e": 2.47}, "N": {"coordination": 3.6, "bond_A": 1.959, "bader_charge_e": -1.76}}}, "gap_eV": {"r²SCAN+rVV10": 0.34, "HSE06": 0.97}}}, "changes": {"from": "GaN, stress-free", "the barrier to uniform reversal by the layered hexagonal structure, in meV per formula unit": {"r²SCAN+rVV10": -371.6, "r²SCAN": -364.6, "PBEsol": -360.3, "LDA": -384.4, "HSE06": -360.2, "methods_agree_on_the_sign": "yes"}, "the barrier on the lowest free path found, in meV per formula unit": {"r²SCAN+rVV10": -64.4, "r²SCAN": -60.6, "PBEsol": -60.4, "LDA": -65.8, "HSE06": -57.5, "methods_agree_on_the_sign": "yes"}, "the polarisation that reverses by the layered hexagonal structure, in μC/cm²": {"r²SCAN+rVV10": -17.7, "r²SCAN": -17.0, "methods_agree_on_the_sign": "yes among these, but there is no value in PBEsol and LDA"}}, "r²SCAN+rVV10_structure_at_the_top_by_the_layered_hexagonal_structure": {"cell_A": [[10.323, 0.0, 0.0], [0.0, 11.92, 0.0], [0.0, 0.0, 9.026]], "fractional_positions": {"Ga": "0.0021 0.9998 0.9986; 0.1586 0.2459 0.9800; 0.0003 0.9995 0.4481; 0.1651 0.2387 0.4653; 0.9895 0.1620 0.7234; 0.1576 0.4084 0.7046; 0.0009 0.6787 0.2014; 0.9841 0.5055 0.4876; 0.9901 0.6682 0.7443; 0.3395 0.1684 0.2162; 0.4970 0.4159 0.2419; 0.5052 0.2435 0.4488; 0.5035 0.9174 0.2483; 0.5166 0.9166 0.6996; 0.8359 0.2506 0.9992; 0.6769 0.0033 0.4683; 0.8366 0.2537 0.4491; 0.6792 0.1633 0.7142; 0.8357 0.4042 0.7339; 0.6705 0.5030 0.9985; 0.8358 0.9051 0.2374; 0.6753 0.5030 0.4510; 0.8309 0.7368 0.4783; 0.6607 0.6799 0.7301", "Mg": "0.9972 0.1620 0.2242; 0.9958 0.4986 0.9573; 0.1612 0.7555 0.9838; 0.1738 0.9188 0.2241; 0.1588 0.7495 0.4556; 0.3423 0.0013 0.9882; 0.5105 0.2531 0.9906; 0.3395 0.0078 0.4629; 0.5004 0.7530 0.9749; 0.3300 0.6750 0.2325; 0.3296 0.5053 0.4828; 0.4975 0.7489 0.4711; 0.3282 0.6808 0.6947; 0.6723 0.1652 0.2330; 0.8333 0.4193 0.2161; 0.8278 0.7456 0.9685; 0.6566 0.6736 0.2192; 0.8307 0.9122 0.7075", "W": "0.1650 0.4151 0.2404; 0.1531 0.9211 0.7212; 0.3302 0.1679 0.7358; 0.5036 0.4051 0.7093; 0.3303 0.4954 0.9615; 0.6748 0.0025 0.9812", "N": "0.9934 0.9936 0.2201; 0.1733 0.2510 0.2210; 0.0017 0.1649 0.4826; 0.1581 0.4066 0.4596; 0.0001 0.9986 0.7238; 0.1665 0.2443 0.7202; 0.0002 0.1663 0.9610; 0.1712 0.4081 0.9808; 0.0185 0.4991 0.2209; 0.1588 0.7535 0.2162; 0.9931 0.6587 0.4765; 0.1655 0.9315 0.4949; 0.0022 0.4886 0.7215; 0.1479 0.7665 0.7244; 0.9985 0.6637 0.9647; 0.1673 0.9324 0.9493; 0.3449 0.0129 0.2225; 0.4938 0.2561 0.2235; 0.3382 0.1837 0.4974; 0.5020 0.4093 0.4871; 0.3304 0.0133 0.7227; 0.5055 0.2454 0.7310; 0.3295 0.1797 0.9516; 0.4962 0.4264 0.9566; 0.3274 0.4863 0.2096; 0.4941 0.7648 0.2123; 0.3270 0.6656 0.4776; 0.5150 0.9297 0.4763; 0.3282 0.4825 0.7309; 0.4970 0.7629 0.7295; 0.3271 0.6445 0.9772; 0.5198 0.9311 0.9619; 0.6726 0.9931 0.2105; 0.8376 0.2523 0.2256; 0.6688 0.1692 0.4729; 0.8306 0.4157 0.4792; 0.6669 0.0077 0.7326; 0.8341 0.2455 0.7185; 0.6767 0.1625 0.9715; 0.8225 0.4104 0.9664; 0.6505 0.4961 0.2237; 0.8337 0.7463 0.2304; 0.6657 0.6549 0.4953; 0.8365 0.9196 0.4697; 0.6581 0.4694 0.7221; 0.8306 0.7449 0.7127; 0.6615 0.6527 0.9502; 0.8334 0.9249 0.9682"}}, "notes_on_the_results": {"doubts": ["In the top of the route by the layered hexagonal structure our DFT code warned of no_initial_moments."]}, "run_times": ["one route's r²SCAN+rVV10 relaxations and elastic bands in our DFT code, with starts and steps from PET-MAD (96 atoms): 1,087 s on 8 vCPUs (AMD EPYC 9755).", "a search for paths with PET-MAD, and its r²SCAN+rVV10 saddles in our DFT code, 2 runs (96 atoms): 3,021 to 5,880 s each on 16 vCPUs (AMD EPYC 9755, Intel Xeon 6975P-C).", "r²SCAN+rVV10 single points in our DFT code, with a search for lower electronic states and Bader charges (96 atoms): 1,850 s on 8 vCPUs (AMD EPYC 9755).", "the phases, bands and saddle relaxed again in r²SCAN, in our DFT code, with steps from PET-MAD (96 atoms): 1,016 s on 8 vCPUs (AMD EPYC 9755).", "r²SCAN single points in our DFT code, with a search for lower electronic states (96 atoms): 1,530 s on 8 vCPUs (AMD EPYC 9755).", "the phases, bands and saddle relaxed again in PBEsol, in our DFT code, with steps from PET-MAD (96 atoms): 612 s on 8 vCPUs (AMD EPYC 9755).", "PBEsol single points in our DFT code, with a search for lower electronic states (96 atoms): 759 s on 8 vCPUs (AMD EPYC 9755).", "the phases, bands and saddle relaxed again in LDA, in our DFT code, with steps from PET-MAD (96 atoms): 737 s on 8 vCPUs (AMD EPYC 9755).", "LDA single points in our DFT code, with a search for lower electronic states (96 atoms): 1,028 s on 8 vCPUs (AMD EPYC 9755).", "HSE06 single points in our DFT code, with a search for lower electronic states (96 atoms): 152 s on one H100.", "r²SCAN+rVV10 single points in our DFT code, with a search for lower electronic states and Berry phases (96 atoms): 2,314 s on 8 vCPUs (AMD EPYC 9755).", "r²SCAN single points in our DFT code, with a search for lower electronic states and Berry phases (96 atoms): 2,020 s on 8 vCPUs (AMD EPYC 9755).", "PBEsol single points in our DFT code, with a search for lower electronic states and Berry phases (96 atoms): 731 s on 8 vCPUs (AMD EPYC 9755).", "LDA single points in our DFT code, with a search for lower electronic states and Berry phases (96 atoms): 852 s on 8 vCPUs (AMD EPYC 9755)."]}